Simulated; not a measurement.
{"formula": "Mn3Ni2RhP3", "space_group": "Amm2", "property": "surface energy and work function", "of": {"face": "(0 1 1)", "terminations": ["Mn, with P at 0.34 Å and Rh at 0.85 Å beneath it as cut", "Mn, with P at 0.35 Å and Ni at 0.71 Å beneath it as cut"]}, "method": {"name": "r²SCAN on a slab", "program": "dft", "known_error": "In our r²SCAN tests on four faces of Fe and Ni, work functions were 0.25 to 1.0 eV too low, and Fe's mean surface energy matched measurement; other magnets' are untested."}, "notes": ["The slab was started in the crystal's magnetic order, and no other was tried at the face.", "The surface stress is rough: in our test on one face of a metal, it went from 0.8 to 1.9 N/m with the mesh and the thickness.", "The moments are sizes, for each element's outermost atoms, however deep those lie. Each is within a sphere whose radius is about 0.4 of its atom's shortest bond, so a change in that bond at the face changes the value by that alone.", "The slab's two sides differ, so its energy and stress are their means, and any pair of numbers is in the order of the terminations.", "The slab is bare and stoichiometric. A learned potential (PET-OMat) chose its cut and starting positions, from which r²SCAN relaxed it, with its middle held. A reconstruction may have been missed, and no other thickness was tried.", "The remaining notes are on the crystal's structure and ground state.", "r²SCAN can give a metal moments that are too large, or that the real one lacks, and can choose the wrong order.", "r²SCAN's large moments on Mn made several metals' volumes over 5% too large in our tests."], "caution": "The crystal's structure or ground state is in some doubt; see the notes after the results.", "values": {"mean_surface_energy_J_per_m2": 1.51, "work_function_eV": [4.44, 4.3], "mean_tensile_surface_stress_averaged_over_directions_N_per_m": 2.5, "outer_atoms_move_out_from_slab_middle_A": [{"Mn": -0.08}, {"Mn": 0.01}], "moment_within_spheres_of_topmost_atoms_μB": [{"Mn": 3.83}, {"Mn": 3.83}], "their_moment_within_spheres_in_the_crystal_μB": [{"Mn": 3.61}, {"Mn": 3.2}]}, "structure": {"cell": {"a": 3.516, "b": 10.459, "c": 6.091}, "sites": [["Mn", "2a", 0, 0, 0], ["Mn", "4d", 0, 0.2079, 0.4068], ["Ni", "4e", 0.5, 0.133, 0.7322], ["Rh", "2b", 0.5, 0, 0.3599], ["P", "2a", 0, 0, 0.6209], ["P", "4e", 0.5, 0.1648, 0.0983]], "relaxed_in": "r²SCAN", "starting_structure": "a calculated one, made by putting other elements into a structure from the Materials Project or the Crystallography Open Database and relaxing it with the learned potential PET-OMat", "slab": {"atoms": 36, "thickness_A": 10.5, "surface_cell": {"a": 6.05, "b": 7.03, "gamma": 90.0}}}, "ground_state": {"method": "r²SCAN", "program": "dft", "energy_above_hull_meV_per_atom": 14, "magnetic_order": "antiferromagnetic"}, "notes_on_the_results": {"notes": ["The cut breaks 18.8 Mn–P (2.53 to 2.61 Å), 9.4 Mn–Ni (2.64 Å), 9.4 Mn–Rh (2.81 Å), 4.7 Ni–P (2.25 Å) and 4.7 Rh–P (2.35 Å) bonds per nm², for the two new faces together.", "The remaining notes are on the crystal's structure and ground state.", "Against the structure on which the magnetic orders were first compared, the lowest one's relaxation strains the crystal by up to 1.3% and shifts atoms by up to 0.07 Å."]}, "run_times": {"this_property": ["The learned potential PET-OMat, first guess at the structure, which DFT may not use (18 atoms): 11 s on 4 vCPUs (AMD EPYC).", "The learned potential PET-OMat, screening and relaxations of candidate slabs, 4 runs: from 97 s (at most 111 atoms, 1 face) to 3.1 min (at most 96 atoms, 11 faces) on 16 vCPUs, summing to 8.7 min.", "r²SCAN relaxation in a fixed cell, 3 runs (spin-polarised, cell with vacuum): from 2.9 min (36 atoms, 36 k-points, 5 steps) to 8.2 min (90 atoms, 16 k-points, 5 steps) on 16 vCPUs (Intel Xeon), summing to 14 min.", "r²SCAN single point, 6 runs (spin-polarised): from 2.7 min (18 atoms, 936 k-points) to 16 min (90 atoms, 36 k-points, cell with vacuum) on 16 vCPUs (Intel Xeon), summing to 41 min.", "Together these used 17 vCPU-hours.", "These runs were for 3 cuts of its faces together."]}}